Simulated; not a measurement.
{"formula": "Sb3SeS3", "space_group": "P-1", "property": "Seebeck coefficient against doping and temperature", "of": {"carriers": "holes"}, "method": {"name": "Boltzmann equation at a constant relaxation time, on r²SCAN's bands with spin–orbit coupling and without rVV10", "program": "The DFT code and BoltzTraP2 26.3.1", "known_error": "In our tests on six undoped semimetals at 300 K, it had the wrong sign in four, and missed the measured coefficients by 9 to 177 μV/K. In later tests with the DFT code on ScAs and WSi₂, whose bands overlap by over 1 eV, it had the right signs, and missed their small coefficients by up to 7 μV/K. Our only test on a doped crystal whose bands overlap by over 0.1 eV in r²SCAN was Cu₃SbSe₄, which is really a semiconductor, and there it missed measured coefficients by up to 340 μV/K. Our checks add no k-points between the lines that a note describes, so a value can occasionally be off by several times what they show, above all where many bands cross near an edge, as in a supercell."}, "notes": ["Each mass is that of one parabolic band with as many holes and the same conductivity or Seebeck coefficient. Those are of the holes alone, and count the undoped crystal's own among them. The Seebeck mass is null where no such band was found.", "While one sign of carrier conducts, the coefficient depends on how the relaxation time changes with energy, and not on its length. The second set of values has scattering in proportion to the density of states, which in doped crystals missed measurements by more, nearly always falling short, and sometimes had the wrong sign. Among undoped semimetals it had the measured sign in CoSi, NbP, NbAs, TaAs and ScAs, but on r²SCAN's bands not in Fe₂VAl.", "Doping only moves the Fermi level in the static crystal's bands, which is crude at 10²¹ per cm³. Phonon drag and polarons are left out, and whether the crystal can be so doped or so heated isn't calculated."], "caution": "Some of these results are doubtful; see the notes after them.", "values": {"net_doping_per_cm3": [1e+18, 1e+19, 1e+20, 1e+21], "seebeck_coefficient_microvolt_per_K": {"300 K": [-1, -1, -1, -4], "600 K": [-3, -3, -3, -9], "900 K": [-5, -5, -5, -14]}, "seebeck_coefficient_with_scattering_by_density_of_states_microvolt_per_K": {"300 K": [-1, -1, -1, -6], "600 K": [-10, -10, -9, -11], "900 K": [-16, -16, -15, -17]}, "seebeck_coefficient_by_axis_microvolt_per_K": {"best conducting": {"300 K": [-4, -4, -4, -7], "600 K": [-8, -8, -8, -14], "900 K": [-11, -11, -12, -20]}, "second": {"300 K": [28, 28, 26, 11], "600 K": [50, 50, 47, 22], "900 K": [62, 62, 59, 29]}, "third": {"300 K": [21, 21, 18, 4], "600 K": [37, 37, 34, 8], "900 K": [45, 44, 41, 13]}}, "conductivity_over_relaxation_time_1e18_per_ohm_m_s": {"300 K": [130, 130, 130, 120], "600 K": [130, 130, 130, 120], "900 K": [120, 120, 120, 120]}, "conductivity_over_relaxation_time_by_axis_1e18_per_ohm_m_s": {"best conducting": {"300 K": [350, 340, 340, 310], "600 K": [340, 340, 340, 300], "900 K": [340, 340, 340, 300]}, "second": {"300 K": [24, 25, 26, 37], "600 K": [24, 24, 26, 37], "900 K": [24, 24, 25, 35]}, "third": {"300 K": [11, 11, 12, 14], "600 K": [11, 11, 11, 14], "900 K": [10, 10, 11, 13]}}, "undoped_seebeck_coefficient_microvolt_per_K": {"300 K": -1, "600 K": -3, "900 K": -5}, "undoped_seebeck_coefficient_with_scattering_by_density_of_states_microvolt_per_K": {"300 K": -1, "600 K": -10, "900 K": -16}, "undoped_seebeck_coefficient_by_axis_microvolt_per_K": {"best conducting": {"300 K": -4, "600 K": -8, "900 K": -11}, "second": {"300 K": 28, "600 K": 50, "900 K": 62}, "third": {"300 K": 21, "600 K": 37, "900 K": 45}}, "undoped_conductivity_over_relaxation_time_1e18_per_ohm_m_s": {"300 K": 130, "600 K": 130, "900 K": 120}, "undoped_conductivity_over_relaxation_time_by_axis_1e18_per_ohm_m_s": {"best conducting": {"300 K": 350, "600 K": 340, "900 K": 340}, "second": {"300 K": 24, "600 K": 24, "900 K": 24}, "third": {"300 K": 11, "600 K": 11, "900 K": 10}}, "undoped_carriers_of_each_sign_per_cm3": {"300 K": 2.2e+21, "600 K": 2.2e+21, "900 K": 2.2e+21}, "fermi_level_below_the_valence_band_top_eV": {"300 K": [0.93, 0.93, 0.95, 1.1], "600 K": [0.93, 0.93, 0.95, 1.1], "900 K": [0.93, 0.93, 0.94, 1.1]}, "conductivity_mass_in_electron_masses": {"300 K": [0.87, 0.87, 0.88, 1.0], "600 K": [0.87, 0.87, 0.88, 1.0], "900 K": [0.87, 0.87, 0.89, 1.0]}, "seebeck_mass_in_electron_masses": {"300 K": [null, null, null, null], "600 K": [null, null, null, null], "900 K": [null, null, null, null]}, "overlap_of_these_bands_eV": 1.74}, "structure": {"cell": {"a": 6.264, "b": 7.832, "c": 8.248, "alpha": 88.68, "beta": 88.69, "gamma": 73.18}, "sites": [["Sb", "2i", 0.2327, 0.3054, 0.1444], ["Sb", "2i", 0.2638, 0.3205, 0.6832], ["Sb", "2i", 0.2583, 0.8072, 0.1735], ["Se", "2i", 0.2084, 0.0671, 0.3726], ["S", "2i", 0.1848, 0.5876, 0.368], ["S", "2i", 0.1859, 0.5831, 0.8612], ["S", "2i", 0.2046, 0.1036, 0.8916]], "relaxed_in": "r²SCAN+rVV10", "starting_structure": "a calculated one from the Alexandria database"}, "ground_state": {"method": "r²SCAN+rVV10", "program": "dft", "energy_above_hull_meV_per_atom": 97, "magnetic_order": "none"}, "notes_on_the_results": {"notes": ["The undoped crystal's own electrons and holes change the coefficient by 10 μV/K or more up to 10²¹ per cm³ at 300 K, up to 10²¹ at 600 K and up to 10²¹ at 900 K, and the second set's often at heavier doping and lower temperature too. Those values, of which some even have their sign reversed, hang on the overlap, and on giving electrons and holes the same relaxation time. r²SCAN can close a real gap. HSE06 gives these bands no gap.", "The bands have an overlap of 1.74 eV, against an overlap of 1.75 eV without spin–orbit coupling. A narrow gap or an overlap can change much with the method, and these results with it.", "Within 0.3 eV of their top, the valence bands have maxima at a point near k = (−0.02, 0.46, 0.4) (2 valleys). Here k is in the reciprocal axes of the conventional cell. Valleys with a barrier of under 15 meV between them count as one. Where two bands cross, the interpolation can make the crossing look like a valley.", "The sums count the calculated bands' states within 1.2 eV of the band edges, with BoltzTraP2's limit on the Fermi function's argument (fd._FD_XMAX) set to 60. For the second set, our script finds the mean squared velocity at each energy in bins of 0.005 meV, on up to eight randomly shifted k-meshes.", "BoltzTraP2 interpolated the bands from 1,716 k-points that symmetry leaves distinct, and misses further points in and around the overlap by about 1 meV. The crystal's lattice planes lie up to 8.2 Å apart, so each k-point near a band edge was put on a line of 16 across the zone, at right angles to those planes. As a check, the sums were repeated with lines of half as many, and with a Fourier series that is smoother from one line to the next, and on a coarser mesh of the interpolated bands, each time with other random shifts. That changes the given tables of Seebeck coefficients and conductivities by 1% or less, with a coefficient's size taken as at least 86 μV/K and at most 500.", "If the real crystal has a gap, even HSE06 may leave it too narrow or closed, since the structure was relaxed without one, which can move the bonds that set it.", "The undoped values hang on the overlap, and the coefficient above all on the assumption that electrons and holes have the same relaxation time.", "The values without an axis are for grains of all orientations side by side. In so low a symmetry the axes are the conductivity's principal ones, which are found anew at each doping and temperature. It can conduct under 5% as well along the third as it does at best, so the coefficient there is of little use, and a few carriers of the other sign can set it.", "No doping that was calculated gives the coefficient the carriers' own sign, so they have no power factor."]}, "run_times": {"this_property": ["r²SCAN single point (14 atoms, 24 k-points): 12 s on 4 vCPUs (AMD EPYC).", "r²SCAN single point (14 atoms, 240 k-points): 22 s on 16 vCPUs (AMD EPYC).", "r²SCAN single point with band energies (14 atoms, 120 k-points, bands at 322 k-points): 26 s on 16 vCPUs (AMD EPYC).", "r²SCAN+SOC single point with band energies, 5 runs (14 atoms, 144 k-points): from 91 s (bands at 61 k-points) to 4.2 min (bands at 144 k-points) on 16 vCPUs (Intel Xeon), summing to 13 min.", "r²SCAN+SOC single point with band energies, 5 runs (14 atoms, 144 k-points, bands at 225 k-points): 2.7 to 6.6 min each on 16 vCPUs (Intel Xeon), summing to 18 min.", "BoltzTraP2, band interpolation and Boltzmann transport, 4 runs (14 atoms, 13 bands): from 33 s to 66 s (both of those: 1,716 irreducible k-points) on 4 vCPUs (AMD EPYC), summing to 3.0 min.", "BoltzTraP2, band interpolation and search for valleys (14 atoms, 13 bands, 597 irreducible k-points): 5 s on 4 vCPUs (AMD EPYC).", "Together these used 8.8 vCPU-hours."]}}